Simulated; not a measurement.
{"material": "RuB₂ on 6H-SiC(000-1)", "family": "contacts to silicon carbide", "design": {"semiconductor": "6H-SiC", "face": "(000-1)", "contact": "RuB2"}, "name": "RuB₂ on 6H-SiC(000-1)", "semiconductor": "6H-SiC", "semiconductor_face": "(000-1)", "contact": "RuB2", "contact_structure": "relaxed from COD 1510818", "contact_space_group": "Pmmn", "spin": "none, so any magnetic order is left out", "terminating_element": null, "segregated_element": null, "method": "Periodic cells of alternating semiconductor and contact, each with two interfaces and its own orientation of the contact, which takes the strain. The learned potential PET-MAD chose each cell's endings and arrangement. Our DFT code then relaxed all but the semiconductor's middle in r²SCAN (PAW, 480 eV). A barrier joins r²SCAN's Fermi level to the bulk's HSE06 band edges through the electrostatic potential in that middle, with spin–orbit coupling in the valence edge. It is the named face's, and the interface energy is the mean of that face's and the opposite one's. The interface energy is against the bulk semiconductor and the strained contact, whose strain energy is the learned potential's, at the chemical potentials given, which are in the middle of any range that is left free, and against the pure element for any added atoms. That with no reservoir has each cell at the potentials that favour it least, of those that the two crystals allow. A relaxation has settled once its forces are under 0.12 eV/Å and the next step promises under 0.03 eV, or once they are under 0.35 eV/Å and two steps have gained under 0.03 eV.", "check_against_measurements": {"summary": "This method failed its comparison with measurements on such contacts. Against 8 published barriers of cleanly laid or reacted contacts on bare 6H-SiC, it was 0.39 eV off (root mean square), and 0.18 eV too high on average. Seven more, on oxygen-covered 3C-SiC, were 0.71 eV too low. Over all 15, the difference between two contacts was 0.51 eV off, which is worse than the 0.41 eV of predicting none, and had the right sign in only 12 of 23 pairs that differ by 0.2 eV or more. Most compounds, and interface energies, are unchecked. The calculated gaps are 0.11 to 0.14 eV under the measured ones in Hara's thesis (Kyoto University). So these values are this method's, and aren't known to be a real contact's.", "properties": {}}, "notes": ["with one cell, the barrier is that of the arrangement found, and another search could give a different one", "on this polar face the barrier is rough, as the potential's slope in the semiconductor's middle is followed in a straight line to the face", "every interface is clean and at 0 K; the search lets the outer 3 to 4 Å of each crystal mix, which for a reactive metal can take up most or all of the contact, as that may be only 11 Å thick", "the search is short and can miss the lowest arrangement, and the barriers have no image lowering or band bending", "the k-mesh is shifted to leave out the zone's centre, so states at a band's very edge aren't sampled; a negative barrier means that the Fermi level lies in the band, and its size is rough", "VASP supplied the band edges' small steps from the k-mesh to the true extrema, and the spin–orbit shift", "the search could add or remove outer atoms, so the element that meets the contact needn't be the one that usually ends this face"], "electron_barrier_eV": 0.99, "hole_barrier_eV": 1.92, "hse06_band_gap_eV": 2.91, "interface_energy_J_per_m2": 1.81, "interface_energy_with_no_reservoir_J_per_m2": 2.41, "values_are": "means over the cells", "cells_without_a_result": 0, "barrier_standard_error_eV": 0.27, "barrier_standard_error_is": "from the 0.27 eV by which such a contact's cells usually scatter", "chemical_potentials_against_the_elements_eV": {"Si": -0.36, "C": -0.36, "Ru": -0.47, "B": -0.23}, "cells": [{"contact_face": "(110)", "contact_strains_percent": [1.6, -2.4], "area_angstrom2": 65.6, "formula": "C64B65Ru36Si73", "electron_barrier_eV": 0.99, "hole_barrier_eV": 1.92, "interface_energy_J_per_m2": 1.81, "rough_electron_barrier_at_the_opposite_face_eV": 1.8, "k_mesh": [6, 2, 1], "largest_force_eV_per_angstrom": 0.083, "relaxation_settled": true, "thickest_mixed_layer_angstrom": 0.4, "contact_atoms": 101, "contact_atoms_over_3.6_angstrom_from_the_semiconductors": 65, "structure_from_the_learned_potential": {"lattice_angstrom": [[4.615, 2.664, 0.0], [-6.153, 10.658, 0.0], [2.313, 0.213, 36.473]], "species": ["Ru", "Ru", "Ru", "Ru", "Ru", "Ru", "B", "B", "B", "B", "B", "B", "B", "B", "B", "B", "B", "B", "Ru", "Ru", "Ru", "Ru", "Ru", "Ru", "B", "B", "B", "B", "B", "B", "Si", "Si", "Si", "Si", "Si", "Si", "Si", "Si", "C", "C", "C", "C", "C", "C", "C", "C", "Si", "Si", "Si", "Si", "Si", "Si", "Si", "Si", "C", "C", "C", "C", "C", "C", "C", "C", "Si", "Si", "Si", "Si", "Si", "Si", "Si", "Si", "C", "C", "C", "C", "C", "C", "C", "C", "Si", "Si", "Si", "Si", "Si", "Si", "Si", "Si", "C", "C", "C", "C", "C", "C", "C", "C", "Si", "Si", "Si", "Si", "Si", "Si", "Si", "Si", "C", "C", "C", "C", "C", "C", "C", "C", "Si", "Si", "Si", "Si", "Si", "Si", "Si", "Si", "C", "C", "C", "C", "C", "C", "C", "C", "Si", "Si", "Si", "Si", "Si", "Si", "Si", "Si", "C", "C", "C", "C", "C", "C", "C", "C", "Si", "Si", "Si", "Si", "Si", "Si", "Si", "Si", "C", "C", "C", "C", "C", "C", "C", "C", "Si", "Si", "Si", "Si", "Si", "Si", "Si", "Si", "Ru", "Ru", "Ru", "Ru", "Ru", "Ru", "Si", "B", "B", "B", "B", "B", "B", "B", "B", "B", "B", "B", "Ru", "Ru", "Ru", "Ru", "Ru", "Ru", "B", "B", "B", "B", "B", "B", "B", "B", "B", "B", "B", "B", "Ru", "Ru", "Ru", "Ru", "Ru", "Ru", "B", "B", "B", "B", "B", "B", "B", "B", "B", "B", "B", "B", "Ru", "Ru", "Ru", "Ru", "Ru", "Ru", "B", "B", "B", "B", "B", "B", "B", "B", "B", "B", "B", "B"], "cartesian_positions_angstrom": [[-1.274, 7.137, -15.387], [-3.314, 10.676, -15.378], [-1.651, 13.115, -15.393], [2.465, 5.992, -15.384], [0.78, 3.584, -15.37], [0.414, 9.55, -15.354], [0.814, 7.337, -14.892], [-0.935, 5.036, -14.89], [2.881, 3.786, -14.873], [-2.976, 8.602, -14.859], [-1.212, 10.902, -14.855], [1.136, 1.499, -14.864], [-1.215, 6.191, -13.391], [1.674, 6.518, -13.389], [-3.19, 9.699, -13.327], [3.72, 3.051, -13.335], [0.878, 2.617, -13.288], [-0.375, 10.119, -13.274], [-2.021, 11.495, -13.035], [-4.913, 11.162, -13.046], [2.013, 4.374, -12.911], [0.023, 7.85, -12.914], [-2.899, 7.556, -12.898], [-0.884, 4.097, -12.912], [-2.554, 5.417, -12.615], [0.333, 5.746, -12.613], [-4.545, 9.037, -12.381], [2.468, 2.212, -12.387], [-0.425, 1.849, -12.342], [-1.693, 9.377, -12.334], [1.6, 4.429, -10.444], [-3.059, 7.17, -10.439], [0.041, 7.166, -10.439], [-1.466, 4.451, -10.439], [-4.654, 9.687, -10.397], [2.983, 1.787, -10.401], [-0.047, 1.754, -10.374], [-1.583, 9.744, -10.368], [1.579, 6.239, -9.828], [-1.501, 6.246, -9.826], [-1.609, 11.535, -9.763], [-4.663, 11.495, -9.764], [0.027, 8.924, -9.762], [0.048, 3.558, -9.765], [-3.098, 8.882, -9.682], [3.063, 3.538, -9.686], [1.557, 6.228, -7.911], [-1.522, 6.231, -7.91], [0.01, 8.896, -7.878], [-1.564, 11.545, -7.871], [0.017, 3.557, -7.88], [-4.63, 11.527, -7.872], [-3.088, 8.882, -7.836], [3.07, 3.546, -7.839], [-3.06, 5.339, -7.268], [0.015, 5.342, -7.269], [-1.528, 7.996, -7.248], [-1.532, 2.675, -7.251], [-0.017, 10.66, -7.23], [1.531, 2.651, -7.232], [-1.547, 13.313, -7.224], [-3.091, 10.657, -7.223], [-4.62, 7.992, -5.346], [-3.081, 10.66, -5.342], [-3.068, 5.332, -5.367], [-1.532, 7.99, -5.357], [-1.538, 2.672, -5.358], [0.007, 5.335, -5.368], [-0.001, -0.003, -5.343], [1.534, 2.662, -5.348], [-1.541, 11.545, -4.708], [1.535, 0.888, -4.708], [0.005, 8.878, -4.719], [-3.075, 8.879, -4.717], [1.54, 6.222, -4.722], [-1.533, 6.216, -4.721], [3.074, 3.556, -4.717], [-0.001, 3.558, -4.719], [-1.538, 11.546, -2.831], [1.538, 0.888, -2.831], [0.0, 8.882, -2.831], [-3.077, 8.882, -2.831], [1.538, 6.217, -2.831], [-1.538, 6.217, -2.831], [3.077, 3.553, -2.831], [0.0, 3.553, -2.831], [-3.077, 12.434, -2.204], [0.0, 1.776, -2.204], [-1.538, 9.77, -2.204], [-4.615, 9.77, -2.204], [0.0, 7.105, -2.204], [-3.077, 7.105, -2.204], [1.538, 4.441, -2.204], [-1.538, 4.441, -2.204], [-3.077, 12.434, -0.317], [0.0, 1.776, -0.317], [-1.538, 9.77, -0.317], [-4.615, 9.77, -0.317], [0.0, 7.105, -0.317], [-3.077, 7.105, -0.317], [1.538, 4.441, -0.317], [-1.538, 4.441, -0.317], [-4.615, 7.993, 0.307], [-3.077, 10.658, 0.307], [-3.077, 5.329, 0.307], [-1.538, 7.993, 0.307], [-1.538, 2.664, 0.307], [0.0, 5.329, 0.307], [0.0, 0.0, 0.307], [1.538, 2.664, 0.307], [-4.615, 7.993, 2.2], [-3.077, 10.658, 2.2], [-3.077, 5.329, 2.2], [-1.538, 7.993, 2.2], [-1.538, 2.664, 2.2], [0.0, 5.329, 2.2], [0.0, 0.0, 2.2], [1.538, 2.664, 2.2], [-3.077, 12.434, 2.831], [0.0, 1.776, 2.831], [-1.538, 9.77, 2.831], [-4.615, 9.77, 2.831], [0.0, 7.105, 2.831], [-3.077, 7.105, 2.831], [1.538, 4.441, 2.831], [-1.538, 4.441, 2.831], [-3.074, 12.422, 4.722], [-0.01, 1.775, 4.713], [-1.53, 9.774, 4.714], [-4.608, 9.765, 4.71], [-0.001, 7.112, 4.71], [-3.069, 7.11, 4.713], [1.536, 4.43, 4.712], [-1.545, 4.445, 4.723], [-1.516, 11.544, 5.364], [1.52, 0.878, 5.335], [0.006, 8.894, 5.345], [-3.063, 8.879, 5.344], [1.52, 6.204, 5.335], [-1.53, 6.234, 5.363], [3.078, 3.534, 5.354], [-0.009, 3.558, 5.352], [1.504, 0.872, 7.212], [1.506, 6.188, 7.213], [-3.041, 8.895, 7.226], [0.029, 8.906, 7.227], [-0.026, 3.559, 7.239], [3.073, 3.512, 7.244], [-1.528, 6.249, 7.258], [-1.5, 11.541, 7.262], [-3.075, 5.318, 7.764], [-3.078, 10.666, 7.766], [3.055, 5.294, 7.786], [1.503, 2.648, 7.811], [-1.496, 8.059, 7.912], [-4.535, 8.0, 7.917], [-0.036, 5.324, 7.952], [-1.55, 13.298, 7.952], [-2.875, 5.026, 9.56], [-3.201, 10.991, 9.563], [2.929, 5.46, 9.623], [1.548, 2.421, 9.664], [-1.37, 8.341, 9.832], [-4.241, 8.002, 9.837], [-0.474, 5.308, 9.881], [-1.717, 13.013, 9.901], [2.788, 3.52, 11.227], [-1.561, 10.518, 11.237], [-2.462, 6.739, 11.245], [-0.162, 3.172, 11.258], [-4.413, 10.116, 11.29], [0.357, 7.196, 11.312], [1.144, 5.063, 11.645], [0.19, 1.008, 11.714], [-3.213, 11.962, 11.77], [-2.041, 4.604, 11.812], [-4.091, 8.084, 11.892], [-1.291, 8.462, 11.905], [2.686, 2.501, 13.16], [-1.122, 3.804, 13.178], [-5.225, 10.882, 13.194], [-3.22, 7.321, 13.244], [-1.478, 9.616, 13.246], [0.579, 6.148, 13.341], [-0.707, 1.571, 13.699], [-3.141, 11.075, 13.74], [-2.785, 5.16, 13.767], [-4.861, 8.67, 13.777], [-1.13, 7.535, 13.801], [0.978, 3.996, 13.814], [1.374, 1.78, 14.202], [-1.933, 12.806, 14.213], [2.194, 5.712, 14.227], [-0.695, 5.319, 14.248], [0.095, 9.248, 14.27], [-2.773, 8.874, 14.271], [-0.175, 10.376, 15.732], [3.934, 3.276, 15.68], [1.89, 6.831, 15.712], [-1.929, 8.083, 15.743], [-3.967, 11.632, 15.691], [0.142, 4.528, 15.721], [-3.568, 9.426, 16.225], [0.544, 2.315, 16.179], [-1.51, 5.873, 16.217], [0.168, 8.286, 16.227], [-1.88, 11.839, 16.193], [2.24, 4.744, 16.213], [-1.478, 9.63, 16.71], [2.634, 2.525, 16.675], [0.586, 6.079, 16.693], [-3.227, 7.327, 16.712], [-5.277, 10.885, 16.681], [-1.164, 3.776, 16.696], [-3.507, 8.458, 18.179], [0.593, 1.353, 18.151], [-1.455, 4.902, 18.167], [-0.639, 8.82, 18.181], [-2.691, 12.374, 18.154], [1.415, 5.266, 18.162], [-2.282, 10.164, 18.673], [1.819, 3.059, 18.641], [-0.234, 6.606, 18.652], [-3.163, 6.362, 18.669], [-5.222, 9.917, 18.654], [-1.114, 2.808, 18.654], [-0.191, 10.369, 19.157], [3.905, 3.266, 19.141], [1.856, 6.814, 19.144], [-1.942, 8.065, 19.16], [-3.997, 11.626, 19.141], [0.108, 4.513, 19.144], [-2.225, 9.197, 20.63], [1.878, 2.094, 20.613], [-0.18, 5.64, 20.617], [-3.97, 6.9, 20.631], [-6.028, 10.45, 20.618], [-1.928, 3.34, 20.617]]}, "structure_relaxed_in_r2scan": {"lattice_angstrom": [[4.615, 2.664, 0.0], [-6.153, 10.658, 0.0], [2.385, 0.247, 36.486]], "species": ["Ru", "Ru", "Ru", "Ru", "Ru", "Ru", "B", "B", "B", "B", "B", "B", "B", "B", "B", "B", "B", "B", "Ru", "Ru", "Ru", "Ru", "Ru", "Ru", "B", "B", "B", "B", "B", "B", "Si", "Si", "Si", "Si", "Si", "Si", "Si", "Si", "C", "C", "C", "C", "C", "C", "C", "C", "Si", "Si", "Si", "Si", "Si", "Si", "Si", "Si", "C", "C", "C", "C", "C", "C", "C", "C", "Si", "Si", "Si", "Si", "Si", "Si", "Si", "Si", "C", "C", "C", "C", "C", "C", "C", "C", "Si", "Si", "Si", "Si", "Si", "Si", "Si", "Si", "C", "C", "C", "C", "C", "C", "C", "C", "Si", "Si", "Si", "Si", "Si", "Si", "Si", "Si", "C", "C", "C", "C", "C", "C", "C", "C", "Si", "Si", "Si", "Si", "Si", "Si", "Si", "Si", "C", "C", "C", "C", "C", "C", "C", "C", "Si", "Si", "Si", "Si", "Si", "Si", "Si", "Si", "C", "C", "C", "C", "C", "C", "C", "C", "Si", "Si", "Si", "Si", "Si", "Si", "Si", "Si", "C", "C", "C", "C", "C", "C", "C", "C", "Si", "Si", "Si", "Si", "Si", "Si", "Si", "Si", "Ru", "Ru", "Ru", "Ru", "Ru", "Ru", "Si", "B", "B", "B", "B", "B", "B", "B", "B", "B", "B", "B", "Ru", "Ru", "Ru", "Ru", "Ru", "Ru", "B", "B", "B", "B", "B", "B", "B", "B", "B", "B", "B", "B", "Ru", "Ru", "Ru", "Ru", "Ru", "Ru", "B", "B", "B", "B", "B", "B", "B", "B", "B", "B", "B", "B", "Ru", "Ru", "Ru", "Ru", "Ru", "Ru", "B", "B", "B", "B", "B", "B", "B", "B", "B", "B", "B", "B"], "cartesian_positions_angstrom": [[-1.299, 7.117, -15.401], [-3.337, 10.649, -15.41], [-1.676, 13.102, -15.413], [2.438, 5.974, -15.399], [0.752, 3.572, -15.381], [0.391, 9.526, -15.377], [0.794, 7.327, -14.898], [-0.951, 5.018, -14.898], [2.853, 3.78, -14.889], [-2.994, 8.576, -14.886], [-1.234, 10.888, -14.886], [1.12, 1.482, -14.888], [-1.223, 6.177, -13.387], [1.661, 6.512, -13.386], [-3.206, 9.686, -13.364], [3.708, 3.04, -13.365], [0.863, 2.599, -13.298], [-0.395, 10.107, -13.297], [-2.058, 11.494, -13.086], [-4.922, 11.124, -13.085], [1.995, 4.363, -12.962], [0.021, 7.846, -12.937], [-2.916, 7.541, -12.96], [-0.886, 4.089, -12.939], [-2.545, 5.395, -12.547], [0.322, 5.757, -12.548], [-4.571, 9.051, -12.414], [2.474, 2.175, -12.416], [-0.418, 1.828, -12.348], [-1.704, 9.384, -12.347], [1.595, 4.428, -10.447], [-3.06, 7.16, -10.446], [0.033, 7.152, -10.424], [-1.481, 4.446, -10.424], [-4.631, 9.699, -10.384], [3.009, 1.798, -10.384], [-0.041, 1.753, -10.372], [-1.579, 9.744, -10.371], [1.569, 6.23, -9.813], [-1.512, 6.237, -9.813], [-1.59, 11.538, -9.763], [-4.645, 11.505, -9.765], [0.021, 8.915, -9.767], [0.039, 3.553, -9.768], [-3.089, 8.875, -9.687], [3.065, 3.546, -9.688], [1.554, 6.224, -7.901], [-1.522, 6.227, -7.901], [0.012, 8.892, -7.878], [-1.56, 11.546, -7.868], [0.016, 3.555, -7.879], [-4.626, 11.528, -7.869], [-3.083, 8.878, -7.838], [3.071, 3.549, -7.84], [-3.059, 5.335, -7.264], [0.014, 5.338, -7.264], [-1.527, 7.994, -7.248], [-1.533, 2.674, -7.246], [-0.014, 10.66, -7.234], [1.534, 2.651, -7.233], [-1.545, 13.316, -7.224], [-3.086, 10.656, -7.225], [-4.62, 7.991, -5.349], [-3.079, 10.657, -5.343], [-3.071, 5.332, -5.363], [-1.532, 7.991, -5.355], [-1.537, 2.672, -5.354], [0.005, 5.333, -5.362], [-0.002, -0.003, -5.343], [1.534, 2.661, -5.348], [-1.54, 11.544, -4.708], [1.536, 0.887, -4.708], [0.004, 8.88, -4.716], [-3.076, 8.877, -4.716], [1.539, 6.222, -4.721], [-1.535, 6.216, -4.72], [3.074, 3.556, -4.716], [0.0, 3.557, -4.717], [-1.538, 11.546, -2.831], [1.538, 0.888, -2.831], [0.0, 8.882, -2.831], [-3.077, 8.882, -2.831], [1.538, 6.217, -2.831], [-1.538, 6.217, -2.831], [3.077, 3.553, -2.831], [0.0, 3.553, -2.831], [-3.077, 12.434, -2.204], [0.0, 1.776, -2.204], [-1.538, 9.77, -2.204], [-4.615, 9.77, -2.204], [0.0, 7.105, -2.204], [-3.077, 7.105, -2.204], [1.538, 4.441, -2.204], [-1.538, 4.441, -2.204], [-3.077, 12.434, -0.317], [0.0, 1.776, -0.317], [-1.538, 9.77, -0.317], [-4.615, 9.77, -0.317], [0.0, 7.105, -0.317], [-3.077, 7.105, -0.317], [1.538, 4.441, -0.317], [-1.538, 4.441, -0.317], [-4.615, 7.993, 0.307], [-3.077, 10.658, 0.307], [-3.077, 5.329, 0.307], [-1.538, 7.993, 0.307], [-1.538, 2.664, 0.307], [0.0, 5.329, 0.307], [0.0, 0.0, 0.307], [1.538, 2.664, 0.307], [-4.615, 7.993, 2.2], [-3.077, 10.658, 2.2], [-3.077, 5.329, 2.2], [-1.538, 7.993, 2.2], [-1.538, 2.664, 2.2], [0.0, 5.329, 2.2], [0.0, 0.0, 2.2], [1.538, 2.664, 2.2], [-3.077, 12.434, 2.831], [0.0, 1.776, 2.831], [-1.538, 9.77, 2.831], [-4.615, 9.77, 2.831], [0.0, 7.105, 2.831], [-3.077, 7.105, 2.831], [1.538, 4.441, 2.831], [-1.538, 4.441, 2.831], [-3.077, 12.427, 4.724], [-0.014, 1.777, 4.715], [-1.531, 9.775, 4.713], [-4.611, 9.768, 4.712], [-0.003, 7.115, 4.712], [-3.07, 7.113, 4.713], [1.532, 4.429, 4.714], [-1.546, 4.446, 4.726], [-1.52, 11.546, 5.361], [1.515, 0.882, 5.334], [0.004, 8.899, 5.343], [-3.064, 8.88, 5.339], [1.516, 6.202, 5.333], [-1.532, 6.237, 5.362], [3.075, 3.537, 5.354], [-0.013, 3.561, 5.352], [1.501, 0.882, 7.213], [1.506, 6.19, 7.212], [-3.038, 8.902, 7.221], [0.028, 8.915, 7.226], [-0.025, 3.563, 7.243], [3.065, 3.517, 7.25], [-1.53, 6.251, 7.256], [-1.507, 11.55, 7.257], [-3.079, 5.322, 7.752], [-3.082, 10.668, 7.75], [3.058, 5.297, 7.791], [1.497, 2.662, 7.819], [-1.491, 8.063, 7.919], [-4.534, 8.013, 7.919], [-0.047, 5.33, 7.962], [-1.557, 13.297, 7.956], [-2.908, 5.022, 9.554], [-3.238, 10.994, 9.552], [2.933, 5.527, 9.619], [1.599, 2.365, 9.672], [-1.34, 8.33, 9.83], [-4.243, 8.051, 9.831], [-0.527, 5.296, 9.902], [-1.75, 12.958, 9.913], [2.801, 3.515, 11.264], [-1.57, 10.544, 11.214], [-2.432, 6.71, 11.222], [-0.16, 3.151, 11.288], [-4.393, 10.125, 11.328], [0.372, 7.198, 11.338], [1.164, 5.064, 11.583], [0.221, 1.012, 11.687], [-3.223, 11.946, 11.8], [-2.061, 4.575, 11.833], [-4.09, 8.043, 11.865], [-1.298, 8.478, 11.877], [2.72, 2.51, 13.192], [-1.107, 3.808, 13.193], [-5.201, 10.91, 13.194], [-3.188, 7.329, 13.224], [-1.447, 9.628, 13.228], [0.616, 6.143, 13.319], [-0.658, 1.584, 13.722], [-3.104, 11.097, 13.776], [-2.749, 5.166, 13.789], [-4.822, 8.68, 13.767], [-1.09, 7.546, 13.786], [1.006, 4.026, 13.8], [1.419, 1.802, 14.216], [-1.882, 12.826, 14.217], [2.238, 5.727, 14.238], [-0.658, 5.336, 14.245], [0.138, 9.262, 14.255], [-2.73, 8.891, 14.254], [-0.142, 10.384, 15.724], [3.975, 3.291, 15.687], [1.922, 6.842, 15.721], [-1.898, 8.092, 15.729], [-3.928, 11.644, 15.706], [0.177, 4.539, 15.72], [-3.534, 9.428, 16.223], [0.589, 2.329, 16.198], [-1.467, 5.877, 16.22], [0.197, 8.296, 16.222], [-1.84, 11.858, 16.208], [2.271, 4.758, 16.216], [-1.444, 9.643, 16.699], [2.678, 2.543, 16.678], [0.622, 6.092, 16.692], [-3.189, 7.334, 16.701], [-5.234, 10.898, 16.682], [-1.123, 3.79, 16.695], [-3.462, 8.468, 18.171], [0.641, 1.367, 18.157], [-1.409, 4.914, 18.169], [-0.6, 8.834, 18.172], [-2.646, 12.394, 18.157], [1.457, 5.283, 18.164], [-2.239, 10.175, 18.658], [1.864, 3.075, 18.647], [-0.189, 6.62, 18.65], [-3.122, 6.373, 18.658], [-5.174, 9.936, 18.648], [-1.072, 2.823, 18.656], [-0.146, 10.383, 19.143], [3.952, 3.282, 19.145], [1.9, 6.831, 19.143], [-1.898, 8.077, 19.152], [-3.946, 11.643, 19.134], [0.154, 4.53, 19.143], [-2.177, 9.206, 20.62], [1.936, 2.11, 20.614], [-0.126, 5.658, 20.619], [-3.92, 6.92, 20.619], [-5.983, 10.47, 20.616], [-1.875, 3.36, 20.62]]}}], "notes_on_the_results": {"notes": ["the search could add or remove atoms at the chemical potentials given, as if from a reservoir, and the interface energy includes what that gained; had the two crystals been their only source, with pure elements left over, the same cells would give 2.41 J/m², or less if those elements reacted in turn"]}, "run_times": ["structure search with the learned potential PET-MAD, 3 runs (182 to 269 atoms): 769 to 1,413 s each on 16 vCPUs (AMD EPYC).", "r²SCAN relaxation in our DFT code (238 atoms): 1,135 s on 16 vCPUs (Intel Xeon).", "r²SCAN single point in our DFT code (238 atoms): 1,183 s on 16 vCPUs (Intel Xeon)."]}